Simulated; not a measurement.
{"formula": "Ge3Te2Se", "space_group": "Pmmn", "property": "band gap", "method": {"name": "HSE06, without phonons or spin–orbit coupling, but for the values that name the coupling", "program": "dft"}, "notes": ["HSE06's band edges were sought on its k-mesh, at points where the ground state's bands lie at or near their edges, and where its own levels pointed to a narrower gap. So a place that symmetry doesn't fix is usually taken from those bands, and is only rough.", "The change that spin–orbit coupling makes to the gap is from HSE06 made self-consistent with it.", "In our tests on 16 gaps under 4 eV, HSE06 with the coupling was 0.2 eV narrower than measured on average, and it can be 1 eV narrower in an ionic crystal.", "Coordinates of k are in the reciprocal axes of the conventional cell."], "structure": {"origin_choice": 2, "cell": {"a": 4.131, "b": 12.363, "c": 5.924}, "sites": [["Ge", "2a", 0.25, 0.25, 0.2022], ["Ge", "4e", 0.25, 0.5897, 0.236], ["Te", "4e", 0.25, 0.5792, 0.7482], ["Se", "2a", 0.25, 0.25, 0.7727]], "relaxed_in": "r²SCAN+rVV10", "starting_structure": "a calculated one from the Alexandria database"}, "values": {"band_gap_eV": 0.53, "gap_type": "indirect", "valence_top_at": "Γ", "conduction_bottom_at": "near k = (0.48, 0.02, 0.5)", "least_direct_gap_eV": 0.6, "least_direct_gap_at": "near k = (0.47, 0, 0.5)", "band_gap_with_spin_orbit_eV": 0.42, "least_direct_gap_with_spin_orbit_eV": 0.5}, "ground_state": {"method": "r²SCAN+rVV10", "program": "dft", "energy_above_hull_meV_per_atom": 67, "band_gap_eV": 0.29, "band_gap_with_spin_orbit_eV": 0.2, "magnetic_order": "none"}, "notes_on_the_results": {"notes": ["The coupling changes the ground state's gap, and its direct gaps on average, by so little that the bands are taken not to be inverted by it.", "The remaining notes are on the crystal's structure and ground state.", "Another structure of this formula, one from OQMD in space group P3m1, lies 22 meV per atom below the crystal."], "on_the_method": {"known_error": "In our tests on 27 semiconductors to which it gave under 1 eV, HSE06 missed the measured gap by 0.2 eV on average."}}, "run_times": {"this_property": ["HSE06 single point with band energies, 14 runs (12 atoms): from 35 s (30 k-points, bands at 8 k-points) to 81 s (64 k-points, bands at 17 k-points) on 16 vCPUs (AMD EPYC), summing to 12 min.", "HSE06+SOC single point with band energies, 5 runs (12 atoms, 30 k-points): from 4.8 min (bands at 2 k-points) to 12 min (bands at 21 k-points) on 16 vCPUs (AMD EPYC), summing to 47 min.", "Together these used 16 vCPU-hours."]}}